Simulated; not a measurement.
{"film": "Mo", "face": "Mo(110)", "precursor": "MoO2F2", "co_reactants": ["HCOOH"], "about": "A calculated cycle of thermal atomic layer deposition (ALD), in growth on one face of the film itself, so it says nothing of nucleation on another material. Its values are calculated, and use a measurement only where they say so. The precursor and the process may never have been tried, and volatility wasn't calculated. * marks an adsorbed species, (g) a gas and (s) a solid. Formulas show which atoms are joined, and no multiple bonds.", "caveat": "In rev-vdW-DF2's tests of this slab with Cl, CO and an adatom, a finer k-mesh than the energies' moved an energy of adsorption by up to 0.03 eV (1.5%), a wider cell (where the site was the same) by 0.02 eV (0.8%), and more held layers by 0.02 eV (0.9%), where the percentages are of those energies' mean size.", "series": ["Thermal ALD on Mo(110) with HCOOH, in which the metal's precursor changes", "Thermal ALD on Mo(110) from MoO2F2, in which the co-reactant changes", "Thermal ALD from MoO2F2 and HCOOH, in which the film or its face changes"], "conditions": "MoO2F2 at 10 Pa for 2 s, then HCOOH at 100 Pa for 10 s, each followed by 5 s in vacuum.", "method": {"slab": "The slab was cut from the crystal at rev-vdW-DF2's lattice (a = 3.149 Å), and is 6.7 Å thick, with its lowest 50% of atoms held.", "dft": "Plane-wave PAW DFT in our DFT code. Each adsorbed fragment and each step was calculated alone on a slab about 11 to 14 Å wide. Learned potentials proposed poses and paths, and rev-vdW-DF2 gave the structures and the adsorbates' harmonic vibrations. r²SCAN+rVV10, optB88-vdW and RPBE are single points on those. optB88-vdW is close kin to rev-vdW-DF2, so their agreement shows little. RPBE has no dispersion, and can leave a molecule unbound on those structures, which acts as a false barrier to its landing, so its kinetics means little for bulky precursors.", "network": "The steps were listed by rule: the loss of each ligand, the scissions of small fragments, chosen transfers of H and of ligands, and the ways to volatile products. A step outside that list may be faster. A metal complex or silane that any of our cycles doses is taken only in the pose in which it lands, even where a step makes it on the face. Some have a form that is lower by 0.2 to about 2 eV, so such a step can be far too slow. No step here joins C* to C2*, which can matter. ", "rates": "Harmonic transition-state theory, on the adsorbates' own modes less a saddle's lowest, with those under 50 cm⁻¹ raised to that, and ideal gases with their full entropy. There's no tunnelling, and equivalent paths count once. Diffusion and a molecule's landing in its adsorbed state are assumed to have no barrier. An atom joins or leaves a solid, with no barrier, as a bare adatom. On a flat face a lone one usually lies well above the solid, so the last ligand may leave more easily at a real step or island. A metal atom can also do so with one of the face's O, as at a kink, and in a further run with one halogen. Either can give etching, which may or may not be real. Where DFT's layers of a compound film's own elements, or of Al or Zn, gather into islands, atoms also pass straight between those and the solids, which can speed etching as well as growth, though a step's values are a lone adatom's. Other atoms first have to leave theirs.", "simulation": "Our own mean-field rate equations, with 15 sites a nm² and nothing fitted to measurements, ran from the clean face for up to 100 cycles. Residues can go on building up for thousands, so even a growth that isn't marked as still changing may later fall, or stop. By-products never return, one with a metal, Si or B but no C or H leaves no faster than its vapour pressure in that functional allows (where it isn't also a reactant, and the calculated solids and 100 Pa of O2 can make it up; RPBE's is often many powers of ten above the others', and can give false etching), and the face keeps its structure. In a cycle, residues stay on top and block the face, and a solid that their chemical potentials favour is only noted. The precursor was also run by itself, on the steps that all its cycles on this face share, and once more with its metal's carbides, nitrides, oxides and phosphides free to grow and one atomic layer of the film within reach. Any carbon of its own can also become graphite, with no barrier, in a third such run, and in no other. In those three its own O, and its N except on a nitride, are crowded as its other fragments are. No other solid has a surface of its own, so the model can miss the growth of an oxide that ends a real window. The cycles ended sooner only where they repeated exactly, or were very slow to integrate. Any others are marked as still changing if their deposit varied by over 5% plus 0.005 atoms a nm² in the last 30, unless they swing. A swing's mean can depend on the time steps. Bare foreign adatoms that are under 1e-20 a site name no solid, unless the face also holds islands of them, or bare carbon chains.", "crowding": "A fragment's binding weakens as in DFT's layers of it, or of one with the same two or more atoms other than H, and steeply beyond the densest, which a small cell can make too sharp for a large ligand. Any other, and NH3, is raised by the layer's spreading pressure times its van der Waals footprint, and if it's volatile by at most its binding. Any attraction in DFT's layers is left out, unless single atoms gather into islands. A gas with a calculated vapour pressure counts as volatile above 1e-4 Pa, a sharp switch that can itself start or stop the growth. Only this cycle's own layers lend their curves, so another cycle on this face may crowd the same fragment differently. A molecule that may lie on top of the layer takes almost no room, so one that evaporates slowly can pile up past a layer. A metal complex's saddle is raised as its reactants are, and any other by the mean of its two sides. There are no hydrogen bonds between unlike species, so NH3 and H2O are hindered too much. In 5678 of our rev-vdW-DF2 calculations of a fragment or a saddle in a layer of another, made after this rule was chosen, the mean rise was 0.52 eV, and 0.80 eV by this rule, whose mean error was 0.50 eV (77% of the rises' mean size). 40% of those layers were of O, CO, Cl or F, and 75% on pure metals. A full layer can jam, since a step's products need their whole size in it, which can give a false lack of growth. Growth can be very sensitive to those sizes: making one residue 7% smaller cut one cycle's a hundredfold, and giving fragments that differ only in H their own sizes, in place of one, moved some onsets by over 200 K, in several functionals alike. The model also assumes that H crowds only H, that bare metal atoms crowd only each other, that a co-reactant's own O, N, halogen, Si, B, Al or Zn species crowd only each other (but for O beside a halide or oxide precursor), and that all the rest crowd each other. In DFT's layers those groups do crowd each other. The assumption stands in for a real layer's defects and for reactions on top of it, so the groups' amounts can add up to more than a real face holds. One further run has a single group."}, "checks_against_measurements": ["This model missed our pass mark against published processes (70% of each outcome right, and temperatures within 50 K, better than guessing their median and 75% in order). So did an earlier version, whose cases guided its changes. It ran at its own doses, on flat faces, and is fitted to no case, but wasn't built blind to any. Growth counted, self-limited or not, at any temperature that the paper tried, unless one foreign solid stayed favoured. The figures are rev-vdW-DF2's. Its new cases are too few for a pass. Of 6 processes that grew the metal, it grew it in 3, but all of those are just old cases with one more dose. In 6 that grew an oxide or a nitride, it grew no metal, but nothing else either. For 7 precursors, its temperatures of decomposition were a mean 219 K from the published ones (42% of the absolute temperature; +162 K with its sign), or 120 K (23%; +40 K) if their carbon can become graphite, against 85 K for guessing their median. Many of the published ones are only upper bounds, and one is disputed. On the old cases, which are no test of the changes, it grew the metal in 19 of the 24 that did (RPBE in 4, and rev-vdW-DF2 in 2 if every adsorbate crowds every other), and wrongly in 3 of the 11 that didn't. It was off by 78 K (16%; +58 K) in 18 lowest reported temperatures of growth, against 47 K for guessing, and by 267 K (50%; +255 K) in 8 of decomposition, or 126 K (24%; +37 K) with graphite, against 86 K. Temperatures outside 50 to 650 °C count as those ends, and without graphite 9 of the 15 precursors didn't decompose below 650 °C. Most of the processes that grew the metal burn the ligands of Ru, Rh or Ir, and none confirms the model's growth from a chloride, or of a silicide or an aluminide.", "Against the tabulated enthalpies of 26 whole reactions of 12 precursors (halides, carbonyls and RuO₄), for each molecule of precursor, the mean absolute error was 1.57 eV (47% of the mean size) in rev-vdW-DF2, 1.59 (47%) in r²SCAN+rVV10, 1.94 (57%) in optB88-vdW and 1.76 (52%) in RPBE. Every one was too far uphill in every method, so the methods' spread doesn't show this error. VASP repeated three of them in all but RPBE, and was a further 0.05 to 0.36 eV uphill (2% to 13% of the error). In rev-vdW-DF2, 93 differences between them of over 0.3 eV (5.1 on average) were 15% off, and 95% had the right sign. So rev-vdW-DF2 missed our pass mark (0.5 eV and 15%). For 3 that burn two precursors' ligands, the mean absolute error was 5.53 eV (8.9% of the mean size) in rev-vdW-DF2, 4.46 (7.1%) in r²SCAN+rVV10, 5.67 (9.1%) in optB88-vdW and 4.88 (7.8%) in RPBE. So rev-vdW-DF2 missed our pass mark (the same).", "Against 15 barriers of small molecules on Ru, Rh, Ir and NiAl, derived from measurements (three are those of functionals that match molecular beams, one of them RPBE), the mean absolute error was 0.41 eV (46% of the mean size) in rev-vdW-DF2, 0.50 (55%) in r²SCAN+rVV10, 0.35 (39%) in optB88-vdW and 0.16 (18%) in RPBE. On average rev-vdW-DF2 put the 7 from the gas 0.56 eV (77%) too low, the 5 splittings on the surface 0.29 eV (31%) too low and the 3 recombinations 0.28 eV (22%) too high. In rev-vdW-DF2, 29 differences between them of over 0.2 eV (0.87 on average) were 58% off, and 86% had the right sign. So rev-vdW-DF2 missed our pass mark (0.2 eV and 25%, with differences under 50% off and 85% right in sign). RPBE met it. Trends between faces are barely tested. No measured case had a halogen, a precursor or a large ligand, or was on Mo or a silicide.", "Against 9 binding energies of H, O and small molecules on Ru, Rh and Ir, derived from measurements, the mean absolute error was 0.33 eV (29% of the mean size) in rev-vdW-DF2, 0.49 (43%) in r²SCAN+rVV10, 0.33 (29%) in optB88-vdW and 0.29 (25%) in RPBE. In rev-vdW-DF2, all of them were too strong. RPBE's error is mostly that of NH₃ and two alkanes, which it binds too weakly or not at all. In rev-vdW-DF2, 7 differences between them of over 0.2 eV (0.61 on average) were 25% off, and 100% had the right sign. So rev-vdW-DF2 missed our pass mark (0.2 eV and 25%, with differences under 50% off and 85% right in sign). Trends between faces are barely tested. No measured case had a halogen, a precursor or a large ligand, or was on Mo or a compound."], "this_network": {"fragments": 67, "steps": {"with a saddle": 124, "with no saddle on their lowest proposed path": 2, "with an estimated top": 4, "dropped, since a fragment of theirs falls apart by itself": 1}, "layers": 12}, "how_steps_are_given": "Each functional's list is the reaction energy and the barrier (electronic, in eV), and log10 of the rate constant per second at 200, 300 and 400 °C. All are for the bare face, and count from reactants that lie apart, so crowding changes them. A rate is the constant times each reactant's coverage, and a landing's is for one site at its dose's pressure. The bonds and the prefactor are rev-vdW-DF2's, and the prefactor goes with the electronic barrier at 300 °C. The lists of fastest steps rank only scissions, chosen transfers and desorption, and not additions or most other reverse steps, which may be faster.", "cycle": {"simulation": "rev-vdW-DF2's at 400 °C", "outcome": "no growth of Mo, with solid MoO2 favoured", "route": "A closed route for one unit of film, which doesn't run at any useful rate. It's pieced together from the commonest steps in any of that simulation's cycles, with a preference for taking up a co-reactant and for ordinary by-products.", "net": {"reaction": "MoO2F2(g) + 3 HCOOH(g) → Mo(s) + 3 CO2(g) + 2 H2O(g) + 2 HF(g)", "electronic energy, and free energy at 200, 300 and 400 °C with each gas at 1 bar, in eV": {"rev-vdW-DF2": [0.47, -1.33, -1.69, -2.06], "r²SCAN+rVV10": [0.45, -1.36, -1.72, -2.08], "optB88-vdW": [0.68, -1.12, -1.49, -1.85], "RPBE": [0.37, -1.44, -1.8, -2.16]}, "agreement": "The functionals agree on the sign at 300 °C, where they differ by up to 0.31 eV, or 19% of its mean size.", "by_other_methods": {"about": "Enthalpy at 298 K, partly from measurement. The gases and the solid's free atoms are in each method, in Gaussians, with rev-vdW-DF2's vibrations. The atoms condense by their elements' measured enthalpies of sublimation (CRC Handbook, 2000), and a compound forms from its elements in rev-vdW-DF2. It has no spin–orbit coupling, whose lowering of a heavy atom would put deposition further downhill. No rate or simulation uses it. Against the tabulated enthalpies of 12 reductions of gaseous halides and oxides by H₂, the mean absolute error was 0.46 eV (20% of the mean size) in ωB97M-V, 0.55 (23%) in ωB97M(2) and 0.35 (15%) in CCSD(T). So ωB97M-V missed our pass mark (0.5 eV and 15%). On the 26 reactions by which the slabs' methods were checked, the mean absolute error was 0.72 eV (21% of the mean size) in ωB97M-V, 0.85 (25%) in ωB97M(2) and 0.32 (9.4%) in CCSD(T). On the 3 that burn ligands, the mean absolute error was 1.68 eV (2.7% of the mean size) in ωB97M-V, 1.68 (2.7%) in ωB97M(2) and 0.32 (2.1%) in CCSD(T) (on the 1 that gave a value). No scored case had Rh or Ir.", "enthalpy_at_25_°C_eV": {"CCSD(T)": -1.28, "ωB97M-V": -1.41, "ωB97M(2)": -0.76}}}, "doses": [{"dose": "MoO2F2", "sum": "MoO2F2(g) → Mo(s) + 2 F* + 2 O*", "steps": [{"step": "MoO2F2(g) → MoO2F2*", "rev-vdW-DF2": [-4.05, 0.0, 3.8, 3.8, 3.7], "r²SCAN+rVV10": [-4.54, 0.0, 3.8, 3.8, 3.7], "optB88-vdW": [-4.08, 0.0, 3.8, 3.8, 3.7], "RPBE": [-2.51, 0.0, 3.8, 3.8, 3.7]}, {"step": "MoO2F2* → MoO2F* + F*", "rev-vdW-DF2": [-0.27, 0.45, 8.3, 9.2, 9.7], "r²SCAN+rVV10": [-0.36, 0.43, 8.5, 9.3, 9.9], "optB88-vdW": [-0.27, 0.42, 8.7, 9.4, 10.0], "RPBE": [-0.16, 0.48, 8.0, 8.9, 9.5], "bonds_at_the_saddle": "Mo–F 2.96 Å", "log10_prefactor": 13.1}, {"step": "MoO2F* → MoOF* + O*", "rev-vdW-DF2": [-0.43, 0.25, 10.0, 10.4, 10.8], "r²SCAN+rVV10": [-0.43, 0.22, 10.3, 10.7, 11.0], "optB88-vdW": [-0.46, 0.22, 10.3, 10.7, 11.0], "RPBE": [-0.49, 0.2, 10.5, 10.9, 11.1], "bonds_at_the_saddle": "Mo–O 2.97 Å", "log10_prefactor": 12.6}, {"step": "MoOF* → MoF* + O*", "rev-vdW-DF2": [-0.1, 0.67, 5.5, 6.8, 7.6], "r²SCAN+rVV10": [-0.15, 0.67, 5.6, 6.8, 7.7], "optB88-vdW": [-0.11, 0.65, 5.8, 7.0, 7.9], "RPBE": [-0.21, 0.56, 6.7, 7.7, 8.5], "bonds_at_the_saddle": "Mo–O 3.62 Å", "log10_prefactor": 12.7}, {"step": "MoF* → Mo* + F*", "rev-vdW-DF2": [0.16, 0.58, 6.5, 7.6, 8.3], "r²SCAN+rVV10": [0.12, 0.62, 6.1, 7.2, 8.0], "optB88-vdW": [0.13, 0.55, 6.8, 7.8, 8.5], "RPBE": [0.41, 0.72, 5.0, 6.3, 7.3], "bonds_at_the_saddle": "Mo–F 2.80 Å", "log10_prefactor": 12.7}, {"step": "Mo* → Mo(s)", "reaction_energy_eV": {"rev-vdW-DF2": -1.12, "r²SCAN+rVV10": -1.18, "optB88-vdW": -1.03, "RPBE": -0.99}}]}, {"dose": "HCOOH", "sum": "3 HCOOH(g) + 2 F* + 2 O* → 3 CO2(g) + 2 H2O(g) + 2 HF(g)", "steps": [{"step": "HCOOH(g) → HCOOH*", "times": "3", "rev-vdW-DF2": [-1.69, 0.0, 5.1, 5.0, 5.0], "r²SCAN+rVV10": [-1.93, 0.0, 5.1, 5.0, 5.0], "optB88-vdW": [-1.72, 0.0, 5.1, 5.0, 5.0], "RPBE": [-0.67, 0.0, 5.1, 5.0, 5.0]}, {"step": "HCOOH* + O* → HCOO* + OH*", "times": "3", "rev-vdW-DF2": [-0.02, 0.26, 11.0, 11.3, 11.5], "r²SCAN+rVV10": [-0.07, 0.23, 11.4, 11.6, 11.8], "optB88-vdW": [0.0, 0.32, 10.4, 10.8, 11.1], "RPBE": [0.04, 0.33, 10.3, 10.7, 11.0], "bonds_at_the_saddle": "O–H 1.27 Å, H–O 1.19 Å", "log10_prefactor": 13.6}, {"step": "HCOO* → CO2* + H*", "times": "3", "rev-vdW-DF2": [-0.12, 0.64, 7.9, 8.9, 9.6], "r²SCAN+rVV10": [-0.16, 0.66, 7.7, 8.7, 9.4], "optB88-vdW": [-0.09, 0.68, 7.5, 8.5, 9.3], "RPBE": [-0.12, 0.57, 8.7, 9.5, 10.1], "bonds_at_the_saddle": "C–H 1.59 Å", "log10_prefactor": 14.5}, {"step": "CO2* → CO2(g)", "times": "3", "rev-vdW-DF2": [1.55, 1.55, 0.1, 3.0, 5.0], "r²SCAN+rVV10": [1.77, 1.77, -2.2, 1.0, 3.3], "optB88-vdW": [1.54, 1.54, 0.2, 3.1, 5.1], "RPBE": [0.58, 0.58, 10.5, 11.6, 12.3], "log10_prefactor": 16.7}, {"step": "OH* + F* → HF* + O*", "times": "2", "rev-vdW-DF2": [0.56, 0.56, 8.2, 9.0, 9.6], "r²SCAN+rVV10": [0.71, 0.71, 6.9, 7.9, 8.7], "optB88-vdW": [0.62, 0.62, 7.7, 8.6, 9.2], "RPBE": [0.35, 0.44, 9.2, 9.9, 10.3], "bonds_at_the_saddle": "F–H 1.14 Å, H–O 1.24 Å", "log10_prefactor": 13.9}, {"step": "HF* → HF(g)", "times": "2", "rev-vdW-DF2": [0.32, 0.32, 10.9, 11.4, 11.7], "r²SCAN+rVV10": [0.41, 0.41, 9.9, 10.6, 11.0], "optB88-vdW": [0.32, 0.32, 10.8, 11.3, 11.6], "RPBE": [0.05, 0.05, 13.0, 13.1, 13.1], "log10_prefactor": 14.2}, {"step": "2 OH* → H2O* + O*", "times": "2", "rev-vdW-DF2": [0.32, 0.55, 8.0, 8.9, 9.5], "r²SCAN+rVV10": [0.41, 0.61, 7.4, 8.4, 9.1], "optB88-vdW": [0.34, 0.58, 7.7, 8.6, 9.2], "RPBE": [0.06, 0.52, 8.4, 9.2, 9.7], "bonds_at_the_saddle": "O–H 1.19 Å, H–O 1.23 Å", "log10_prefactor": 13.7}, {"step": "H2O* → H2O(g)", "times": "2", "rev-vdW-DF2": [0.68, 0.68, 8.4, 9.4, 10.2], "r²SCAN+rVV10": [0.79, 0.79, 7.2, 8.5, 9.3], "optB88-vdW": [0.69, 0.69, 8.3, 9.4, 10.1], "RPBE": [0.29, 0.29, 12.5, 12.9, 13.1], "log10_prefactor": 15.4}, {"step": "H* + O* → OH*", "times": "3", "rev-vdW-DF2": [1.12, 1.76, -4.9, -1.6, 0.7], "r²SCAN+rVV10": [1.17, 1.86, -5.9, -2.5, 0.0], "optB88-vdW": [1.12, 1.82, -5.4, -2.1, 0.3], "RPBE": [1.11, 1.74, -4.6, -1.4, 0.8], "bonds_at_the_saddle": "O–H 1.16 Å", "log10_prefactor": 13.9}]}]}, "competing_reactions": {"fastest_steps_of_each_reactant_and_ligand": {"MoO2F2*": [{"step": "MoO2F2* → MoOF2* + O*, with no saddle by assumption", "note": "Many starts of MoO2F2* fell apart as they relaxed on the learned potential PET-MAD, so the simulation lets it split and rejoin with no saddle, beside any path that has one. DFT didn't test that.", "reaction_energy_eV": {"rev-vdW-DF2": -0.38, "r²SCAN+rVV10": -0.44, "optB88-vdW": -0.4, "RPBE": -0.38}}, {"step": "MoO2F2* → MoOF2* + O*", "rev-vdW-DF2": [-0.38, 0.22, 10.5, 10.9, 11.2], "r²SCAN+rVV10": [-0.44, 0.19, 10.8, 11.2, 11.4], "optB88-vdW": [-0.4, 0.18, 10.9, 11.2, 11.4], "RPBE": [-0.38, 0.19, 10.8, 11.2, 11.4], "bonds_at_the_saddle": "Mo–O 2.65 Å", "log10_prefactor": 12.8}, {"step": "MoO2F2* → MoO2F* + F*", "values": "as above"}, {"step": "MoO2F2* → MoO2F2(g)", "rev-vdW-DF2": [4.05, 4.05, -24.8, -17.4, -12.2], "r²SCAN+rVV10": [4.54, 4.54, -30.0, -21.7, -15.9], "optB88-vdW": [4.08, 4.08, -25.1, -17.6, -12.4], "RPBE": [2.51, 2.51, -8.3, -3.8, -0.7], "log10_prefactor": 18.3}], "HCOOH*": [{"step": "HCOOH* → HCO* + OH*", "rev-vdW-DF2": [-1.5, 0.25, 11.0, 11.5, 11.7], "r²SCAN+rVV10": [-1.63, 0.28, 10.7, 11.2, 11.5], "optB88-vdW": [-1.49, 0.22, 11.3, 11.7, 12.0], "RPBE": [-1.39, 0.21, 11.4, 11.8, 12.0], "bonds_at_the_saddle": "C–O 1.89 Å", "log10_prefactor": 13.7}, {"step": "HCOOH* + O* → HCOO* + OH*", "values": "as above"}, {"step": "HCOOH* → COOH* + H*", "rev-vdW-DF2": [-0.42, 0.42, 10.2, 10.8, 11.2], "r²SCAN+rVV10": [-0.53, 0.41, 10.3, 10.9, 11.3], "optB88-vdW": [-0.34, 0.49, 9.4, 10.1, 10.7], "RPBE": [-0.51, 0.29, 11.6, 12.0, 12.2], "bonds_at_the_saddle": "C–H 1.40 Å", "log10_prefactor": 14.5}, {"step": "HCOOH* → HCOOH(g)", "rev-vdW-DF2": [1.69, 1.69, 0.1, 3.2, 5.3], "r²SCAN+rVV10": [1.93, 1.93, -2.5, 1.0, 3.5], "optB88-vdW": [1.72, 1.72, -0.2, 2.9, 5.0], "RPBE": [0.67, 0.67, 11.0, 12.1, 12.9], "log10_prefactor": 18.0}]}, "the_precursor_alone": {"about": "One dose and purge of the precursor on the clean face at 400 °C, in rev-vdW-DF2's simulation.", "gases_given_off_less_taken_up_per_nm2": {"MoO2F2(g)": -9.6, "MoOF4(g)": 4.5, "MoOF3(g)": 0.37, "MoF5(g)": 0.014}, "left_on_each_nm2": {"O*": 14}, "doubt": "For its gases to leave at 400 °C, the model's crowding has to weaken their binding: MoOF4's by at least 1.1 eV and MoOF3's by at least 1.5 eV. On a real face they may stay, or react in another way.", "one_of_its_routes": "MoO2F2(g) → 1/2 Mo(s) + 1/2 MoOF4(g) + 3/2 O*", "steps": [{"step": "MoO2F2(g) → MoO2F2*", "values": "as above"}, {"step": "MoO2F2* → MoOF2* + O*, with no saddle by assumption", "values": "as above"}, {"step": "MoOF2* → MoF2* + O*", "times": "1/2", "rev-vdW-DF2": [-0.71, 0.24, 9.9, 10.3, 10.6], "r²SCAN+rVV10": [-0.76, 0.24, 9.9, 10.4, 10.7], "optB88-vdW": [-0.73, 0.22, 10.1, 10.5, 10.8], "RPBE": [-0.63, 0.23, 10.0, 10.4, 10.7], "bonds_at_the_saddle": "Mo–O 2.72 Å", "log10_prefactor": 12.4}, {"step": "MoF2* → MoF* + F*", "times": "1/2", "rev-vdW-DF2": [0.3, 0.93, 4.0, 5.7, 6.9], "r²SCAN+rVV10": [0.25, 0.94, 3.9, 5.6, 6.8], "optB88-vdW": [0.3, 0.93, 4.0, 5.7, 7.0], "RPBE": [0.15, 0.79, 5.5, 6.9, 8.0], "bonds_at_the_saddle": "Mo–F 2.29 Å", "log10_prefactor": 13.9}, {"step": "MoF* → Mo* + F*", "times": "1/2", "values": "as above"}, {"step": "MoOF2* + F* → MoOF3*", "times": "1/2", "rev-vdW-DF2": [0.16, 0.6, 5.6, 6.7, 7.5], "r²SCAN+rVV10": [0.23, 0.61, 5.5, 6.6, 7.5], "optB88-vdW": [0.16, 0.58, 5.9, 6.9, 7.7], "RPBE": [0.0, 0.64, 5.2, 6.4, 7.2], "bonds_at_the_saddle": "Mo–F 2.38 Å", "log10_prefactor": 12.0}, {"step": "MoOF3* + F* → MoOF4*, with no saddle by assumption", "times": "1/2", "note": "Many starts of MoOF4* fell apart as they relaxed on the learned potential PET-MAD, so the simulation lets it split and rejoin with no saddle, beside any path that has one. DFT didn't test that.", "reaction_energy_eV": {"rev-vdW-DF2": 0.59, "r²SCAN+rVV10": 0.57, "optB88-vdW": 0.61, "RPBE": 0.79}}, {"step": "MoOF4* → MoOF4(g)", "times": "1/2", "rev-vdW-DF2": [3.61, 3.61, -20.1, -13.5, -8.9], "r²SCAN+rVV10": [4.19, 4.19, -26.3, -18.6, -13.3], "optB88-vdW": [3.7, 3.7, -21.1, -14.4, -9.7], "RPBE": [2.01, 2.01, -3.1, 0.5, 3.0], "log10_prefactor": 18.2}, {"step": "Mo* → Mo(s)", "times": "1/2", "values": "as above"}]}, "by_thermodynamics": {"about": "Each reactant's most favourable overall reaction by itself or with the film, whatever its rate, among the calculated solids and this network's gases, by rev-vdW-DF2's free energy at 300 °C.", "MoO2F2": {"reaction": "1/4 Mo(s) + MoO2F2(g) → 3/4 MoO2(s) + 1/2 MoOF4(g)", "electronic energy, and free energy at 200, 300 and 400 °C with each gas at 1 bar, in eV": {"rev-vdW-DF2": [-1.27, -0.66, -0.54, -0.43], "r²SCAN+rVV10": [-1.52, -0.92, -0.8, -0.68], "optB88-vdW": [-1.39, -0.78, -0.66, -0.55], "RPBE": [-0.26, 0.34, 0.46, 0.58]}, "agreement": "The functionals disagree on the sign at 300 °C, where they differ by up to 1.26 eV, or 205% of its mean size."}, "HCOOH": {"reaction": "3 Mo(s) + HCOOH(g) → Mo2C(s) + MoO2(s) + H2(g)", "electronic energy, and free energy at 200, 300 and 400 °C with each gas at 1 bar, in eV": {"rev-vdW-DF2": [-2.92, -2.76, -2.68, -2.61], "r²SCAN+rVV10": [-3.05, -2.89, -2.81, -2.74], "optB88-vdW": [-3.18, -3.03, -2.95, -2.87], "RPBE": [-1.71, -1.56, -1.48, -1.4]}, "agreement": "The functionals agree on the sign at 300 °C, where they differ by up to 1.47 eV, or 59% of its mean size."}}, "decomposition_in_the_gas": {"method": "Single points in Gaussian bases in our DFT code, on PBE0-D3(BJ) structures, for the single steps that a search with the learned potential OrbMol-v2 found likeliest. Saddles have transition-state theory's rates, and bonds that break without one a ceiling, from rejoining at every collision. The rates are for 10 Pa of the vapour in 100 Pa of N2, and are forward ones alone, so less is lost where the products rejoin. Surfaces, chains and routes of several steps aren't counted, and can be far faster. Against 5 measured rates of silanes' and aluminium alkyls' eliminations at high pressure, the rates were off by a mean factor of 18.1 in ωB97M-V, 19.8 in PBE0-D3(BJ) and 86.0 in r²SCAN-D4. As free-energy barriers, in ωB97M-V, 8 differences between them of over 0.2 eV (0.68 on average) were 29% off, and 100% had the right sign. So ωB97M-V missed our pass mark (tenfold, with differences under 50% off and 85% right in sign). No transition metal's rate was checked, nor the slowing at low pressure. These rates aren't in the simulation.", "MoO2F2": {"fastest_at_400_°C": "MoO2F2 → MoO2F + F", "log10 of a ceiling on the calculated channels' forward rate per second at 200, 300 and 400 °C": {"ωB97M-V": [-42.4, -32.4, -25.4], "PBE0-D3(BJ)": [-42.2, -32.2, -25.2], "r²SCAN-D4": [-44.9, -34.4, -27.0], "ωB97M(2)": [-42.9, -32.7, -25.7], "CCSD(T)": [-42.1, -32.1, -25.1]}}, "HCOOH": {"fastest_at_400_°C": "HCOOH → H2O + CO", "log10 of the calculated channels' forward rate per second at 200, 300 and 400 °C": {"ωB97M-V": [-18.4, -13.1, -9.4], "PBE0-D3(BJ)": [-18.0, -12.8, -9.1], "r²SCAN-D4": [-16.7, -11.7, -8.2], "ωB97M(2)": [-18.3, -13.0, -9.3], "CCSD(T)": [-18.4, -13.1, -9.3]}}}}, "simulated_growth": {"about": "Simulated every 25 °C. Growth is the metal's atoms a nm² in the last cycle, and counts from 0.15. It's unlimited, as in chemical vapour deposition, if it's over 30 or if a dose of the precursor by itself still deposits over a quarter as much after 200 to 1,900 s of it, on the shared steps, which lack any traps or routes that this cycle's add. That deposit may then still be changing, by tenfold or more. What one reactant deposits otherwise is named at about that share, and etching is a net loss of the metal. Such rates assume an endless supply of gas. Self-limited growth needn't be saturated, since the cycle may clear the residues that stop a reactant by itself. A window is where growth is self-limited, the metal's share of the deposit is within 9 at.% of the film's, the precursor doesn't go on depositing with its residues, and no foreign solid is named. One is named only if it's favoured at the end of every dose (in unlimited growth, of the precursor's), among the elements and the incomplete set of compounds, nearly all binary, that were calculated. The face also has to hold over one atom a nm² of each of its foreign elements, even if only in whole ligands, so a solid may be favoured within a window too. Of several, the one that gains most for each of its atoms is named, though another may be more stable. Where the cycles swing, and no solid passes that test in all of them, one that passes it in over half of them is named. All four functionals put every checked deposition from a halide, a carbonyl or RuO4 too far uphill, by about half of its enthalpy's mean size, so a lack of growth, or etching, may be false even where they agree.", "doubt": "At 125 °C in r²SCAN+rVV10 the cycles don't settle, but swing, and their mean is given. Such swings need the model's uniform layer, and may not be real. Near or below the simulated amounts of O*, DFT's layers rebuild the face or react, so their saturation is unsure, and a real face may go on reacting.", "rev-vdW-DF2": {"outcomes": {"50 to 75 °C": "no growth of Mo", "100 to 250 °C": "no growth of Mo, with solid C favoured", "275 to 650 °C": "no growth of Mo, with solid MoO2 favoured"}, "°C": [100, 150, 200, 250, 300, 350, 400], "Mo in a cycle": [0, 0, 0, 0, 0, 0], "Mo from the precursor alone": [0, 0.013, 0, 0, 0, 0, 0], "still_changing_in_the_last_cycle": "100 °C", "earlier_cycles_that_did_grow_where_the_last_doesn't,_if_ten_or_more": {"100 °C": 75}, "at_400_°C_where_the_cycles_give_no_growth": {"left_on_each_nm2": {"O*": 14}}}, "r²SCAN+rVV10": {"outcomes": {"50 to 100 °C": "no growth of Mo", "125 to 275 °C": "no growth of Mo, with solid C favoured", "300 to 650 °C": "no growth of Mo, with solid MoO2 favoured"}, "°C": [100, 150, 200, 250, 300, 350, 400], "Mo in a cycle": [0.016, 0, 0, 0, 0, 0, 0], "Mo from the precursor alone": [0, 0, 0.015, 0, 0, 0, 0], "where_the_layer_swings_from_cycle_to_cycle_so_that_the_last_ones'_mean_is_given": "125 °C", "at_400_°C_where_the_cycles_give_no_growth": {"left_on_each_nm2": {"O*": 14}}}, "optB88-vdW": {"outcomes": {"50 to 75 °C": "no growth of Mo", "125 to 250 °C": "no growth of Mo, with solid C favoured", "275 to 650 °C": "no growth of Mo, with solid MoO2 favoured"}, "°C": [100, 150, 200, 250, 300, 350, 400], "Mo in a cycle": [0, 0, 0, 0, 0, 0], "Mo from the precursor alone": [0, 0.007, 0.0098, 0, 0, 0, 0], "still_changing_in_the_last_cycle": "100 °C", "at_75_°C_where_the_cycles_give_no_growth": {"left_on_each_nm2": {"H*": 14, "MoO2F*": 4.0, "MoOF*": 0.064, "MoO2F2*": 0.054}, "most_limiting_step": "MoF* → Mo* + F*, in the dose and purge of HCOOH. Its barrier on the bare face is 0.55 eV. Made ten times faster both ways, it raises the growth a few cycles later from 0.006 to 0.78, the most of 20 tried that pile up no residue. Over the last 20 of 200 more cycles the mean growth is 0.71 with that haste, and 0.0061 without. It makes a bare adatom, which real growth may not need."}}, "RPBE": {"outcomes": {"50 to 525 °C": "no growth of Mo", "550 to 650 °C": "etching"}, "°C": [100, 150, 200, 250, 300, 350, 400], "Mo in a cycle": [0, 0, 0, 0, 0, 0, 0], "Mo from the precursor alone": [0.0082, 0, 0, 0, 0, 0, 0], "at_400_°C_where_the_cycles_give_no_growth": {"left_on_each_nm2": {"O*": 14}}}, "rev-vdW-DF2, if every adsorbate crowds every other": {"50 to 75 °C": "no growth of Mo", "100 to 275 °C": "no growth of Mo, with solid C favoured", "300 °C": "no growth of Mo, with solid MoO2 favoured", "325 to 350 °C": "no growth of Mo", "375 to 650 °C": "no growth of Mo, with solid MoO2 favoured"}, "rev-vdW-DF2, if a metal atom can join or leave the film with one halogen, as at a kink": {"50 °C": "no growth of Mo", "75 °C": "self-limited growth, with solid C favoured", "100 to 225 °C": "no growth of Mo, with solid C favoured", "250 to 650 °C": "no growth of Mo, with solid MoO2 favoured"}}, "one_simulated_cycle": {"about": "Cycle 100 of rev-vdW-DF2's simulation at 400 °C, on each nm². Only the largest amounts are given.", "doses": [{"dose": "MoO2F2", "gases_given_off_less_taken_up": {}, "left_after_its_purge": {"O*": 14}}, {"dose": "HCOOH", "gases_given_off_less_taken_up": {"HCOOH(g)": -0.067, "H2(g)": 0.067, "CO2(g)": 0.067}, "left_after_its_purge": {"O*": 14}}]}, "simulated_window_up_to_400_°C": {"rev-vdW-DF2": "none", "r²SCAN+rVV10": "none", "optB88-vdW": "none", "RPBE": "none", "agreement": "No functional has one.", "rev-vdW-DF2, if every adsorbate crowds every other": "none", "rev-vdW-DF2, if a metal atom can join or leave the film with one halogen, as at a kink": "none", "self-limited growth, without the window's other conditions": {"rev-vdW-DF2": "none", "r²SCAN+rVV10": "none", "optB88-vdW": "100 °C", "RPBE": "none"}}}